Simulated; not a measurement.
{"formula": "SrCaSn", "space_group": "P2_1/m", "property": "spin–orbit splittings at the band edges", "method": {"name": "r²SCAN with spin–orbit coupling", "program": "dft", "known_error": "In our tests on 11 semiconductors with no atom heavier than tellurium, r²SCAN's split-off energies were typically 5% under the measured ones (in Carrier and Wei, arXiv:cond-mat/0403409), while its gaps are usually too narrow, and its spin splittings have had only one test against measurement (Sakano et al., arXiv:1205.3005)."}, "notes": ["The bands, and so the gap, were made self-consistent with spin–orbit coupling, with no atom moved.", "The crystal has an inversion, which with time reversal keeps every level twofold, so no band's spins are split.", "Coordinates of k are in the reciprocal axes of the conventional cell."], "values": {"r²SCAN_gap_without_the_coupling_eV": 0.54, "r²SCAN_gap_with_the_coupling_eV": 0.5, "valence_top_at": "near k = (0, 0.04, 0.5)", "conduction_bottom_at": "Γ", "valence_spin_splitting_meV": 0, "valence_spin_splitting_coefficient_α_eV_Å": 0, "conduction_spin_splitting_meV": 0, "conduction_spin_splitting_coefficient_α_eV_Å": 0}, "structure": {"cell": {"a": 8.469, "b": 5.111, "c": 14.645, "beta": 89.95}, "sites": [["Sr", "2e", 0.0098, 0.25, 0.2042], ["Sr", "2e", 0.524, 0.25, 0.1215], ["Sr", "2e", 0.6435, 0.25, 0.4134], ["Ca", "2e", 0.0161, 0.25, 0.5912], ["Ca", "2e", 0.1521, 0.25, 0.9567], ["Ca", "2e", 0.6451, 0.25, 0.7125], ["Sn", "2e", 0.2288, 0.25, 0.4079], ["Sn", "2e", 0.2747, 0.25, 0.7476], ["Sn", "2e", 0.7668, 0.25, 0.9236]], "relaxed_in": "r²SCAN", "starting_structure": "a calculated one from the Alexandria database"}, "ground_state": {"method": "r²SCAN", "program": "dft", "energy_above_hull_meV_per_atom": 19, "magnetic_order": "none"}, "notes_on_the_results": {"notes": ["Without the coupling, neither edge is a threefold level that lies clear of the other bands, so no split-off energy is given.", "The remaining notes are on the crystal's structure and ground state.", "The crystal lies 19 meV per atom above another structure of this formula, a measured one (COD 1528699) in space group Pnma.", "At its size, the gap in r²SCAN is typically 20 to 40% too narrow, by our tests, and can be under half the real one."]}, "run_times": {"this_property": ["r²SCAN+SOC single point with band energies (18 atoms, 24 k-points, with a search for the band edges over many further k-points): 46 s on 16 vCPUs (AMD EPYC)."]}}